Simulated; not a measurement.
{"formula": "HfV2Pd9", "space_group": "I4/mmm", "property": "altermagnetism and spin splitting", "method": {"name": "r²SCAN", "program": "dft", "known_error": "Its classing of a given order agreed with a second analysis for all 137 antiferromagnets in our tests, so it is as sure as the calculated order and structure."}, "notes": ["In the calculated order, spins are opposed in half of the V–V pairs at 3.93 Å and in half at 4.73 Å. The real crystal's pattern can be another.", "The values leave out spin–orbit coupling.", "The remaining notes are on the crystal's structure and ground state.", "r²SCAN can give a metal moments that are too large, or that the real one lacks, and can choose the wrong order."], "structure": {"cell": {"a": 3.931, "c": 23.356}, "sites": [["Hf", "2a", 0, 0, 0], ["V", "4e", 0, 0, 0.332], ["Pd", "2b", 0, 0, 0.5], ["Pd", "4d", 0, 0.5, 0.25], ["Pd", "4e", 0, 0, 0.1689], ["Pd", "8g", 0, 0.5, 0.0864]], "relaxed_in": "r²SCAN", "starting_structure": "a calculated one, made by putting other elements into a structure from the Materials Project or the Crystallography Open Database and relaxing it with the learned potential PET-OMat"}, "values": {"is_altermagnet": false, "largest_spin_moment_within_a_sphere_μB": 1.63}, "ground_state": {"method": "r²SCAN", "program": "dft", "energy_above_hull_meV_per_atom": 24, "magnetic_order": "antiferromagnetic"}, "notes_on_the_results": {"notes": ["It isn't an altermagnet, since a translation takes one spin's atoms to the other's, which makes the two spins' bands the same at every k-point. None of the orders that were searched is one."]}}